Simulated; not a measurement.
{"formula": "AlSb", "space_group": "F-43m", "property": "lattice thermal conductivity", "of": {"temperature_K": 600}, "method": {"name": "the phonons' Boltzmann equation with three-phonon, four-phonon and isotope scattering, and wave-like tunnelling between branches, on forces from r²SCAN+rVV10", "program": "The DFT code, phono3py 4.13 and FourPhonon 1.3, with our own scripts for the force constants", "known_error": "In our test of r²SCAN near 300 K on 44 crystals that are bonded in three dimensions, it lay typically 13% above single crystals' measured values and 50% above polycrystals', and one in ten was off by a factor of 2."}, "notes": ["The conductivity is a mean over directions, for the perfect lattice as it is at 0 K, whether or not that survives to this temperature.", "The force constants were fitted to the forces in 76 randomly displaced supercells, with Born charges found by perturbation theory with r²SCAN.", "The strongest bonds set the cubic forces' share, which says little of a loosely held atom.", "The carriers' medians are weighted by the heat that each mode carries, and that of the free path needn't be the product of the other two. These medians follow whichever modes still carry the heat, so more scattering can raise them.", "Branches are counted from the lowest at each wavevector.", "The phonons' mesh has 9,261 wavevectors, and a listed mode's share of the heat is that of all its equivalent wavevectors together. The modes nearest Γ also stand for the longer waves that the mesh misses, so their shares, and those of the lowest frequencies, depend on the mesh. The four-phonon rates are sampled at random, so the lifetime and share of a mode that is scattered mostly that way can be far off.", "Tunnelling between branches is in the conductivity, and is left out of the shares of the heat and of the medians. Tunnelling isn't calculated again for any figure in grains, with one isotope or without four-phonon scattering.", "The grains' walls are taken to scatter every phonon.", "Wavevectors q are in the reciprocal axes of the conventional cell.", "The values leave out spin–orbit coupling.", "The remaining notes are on the crystal's structure and ground state.", "The gap in r²SCAN+rVV10 is typically 20 to 30% too narrow, by our tests.", "With spin–orbit coupling a gap in r²SCAN+rVV10 is usually too narrow, so it needn't be nearer the real one than the gap without."], "caution": "Some of these results are doubtful; see the notes after them.", "values": {"conductivity_W_per_m_K": 23, "isotopically_pure_conductivity_W_per_m_K": 23, "conductivity_in_100_nm_grains_W_per_m_K": 9.9, "lattice_thermal_diffusivity_mm2_per_s": 17, "isochoric_heat_capacity_MJ_per_m3_K": 1.38, "heat_carriers": {"median_free_path_nm": 140, "median_speed_km_per_s": 2.6, "median_lifetime_ps": 44, "percent_of_heat_capacity_that_carries_half_the_heat": 2.1}, "frequency_below_which_heat_is_carried_cm-1": {"50%": 55, "90%": 98}, "percent_of_heat_by_frequency_cm-1": {"0 to 20": 8, "20 to 40": 25, "40 to 60": 21, "60 to 80": 20, "80 to 100": 17, "100 to 120": 5, "over 120": 4}, "percent_of_heat_by_branch": {"1": 26, "2": 36, "3": 36, "4": 0, "5": 0, "6": 1}, "modes_that_carry_the_most_heat": [{"branch": 3, "at": "q = (2/21, 2/21, 0)", "equivalent_wavevectors": 12, "frequency_cm-1": 36, "speed_km_per_s": 4.7, "lifetime_ps": 250, "percent_of_heat": 3.1}, {"branch": 3, "at": "q = (1/21, 1/21, 1/21)", "equivalent_wavevectors": 8, "frequency_cm-1": 23, "speed_km_per_s": 5.2, "lifetime_ps": 240, "percent_of_heat": 3.0}, {"branch": 3, "at": "q = (1/7, 1/21, 1/21)", "equivalent_wavevectors": 24, "frequency_cm-1": 41, "speed_km_per_s": 4.7, "lifetime_ps": 120, "percent_of_heat": 2.9}, {"branch": 1, "at": "q = (1/21, 1/21, 1/21)", "equivalent_wavevectors": 8, "frequency_cm-1": 11, "speed_km_per_s": 2.4, "lifetime_ps": 920, "percent_of_heat": 2.6}, {"branch": 2, "at": "q = (1/21, 1/21, 1/21)", "equivalent_wavevectors": 8, "frequency_cm-1": 11, "speed_km_per_s": 2.4, "lifetime_ps": 920, "percent_of_heat": 2.6}, {"branch": 3, "at": "q = (2/21, 0, 0)", "equivalent_wavevectors": 6, "frequency_cm-1": 23, "speed_km_per_s": 4.5, "lifetime_ps": 320, "percent_of_heat": 2.2}, {"branch": 2, "at": "q = (1/7, 1/21, 1/21)", "equivalent_wavevectors": 24, "frequency_cm-1": 24, "speed_km_per_s": 2.6, "lifetime_ps": 190, "percent_of_heat": 1.4}, {"branch": 2, "at": "q = (1/7, 1/7, 1/21)", "equivalent_wavevectors": 24, "frequency_cm-1": 32, "speed_km_per_s": 3.0, "lifetime_ps": 170, "percent_of_heat": 1.4}], "heat_capacity_weighted_anharmonic_linewidth_percent_of_frequency": 0.62, "cubic_forces_at_classical_thermal_displacements_percent_of_harmonic": 24, "four_phonon_percent_of_heat_carrying_phonons_scattering": 32, "tunnelling_percent_of_conductivity": 1}, "structure": {"cell": {"a": 6.159}, "sites": [["Al", "4a", 0, 0, 0], ["Sb", "4c", 0.25, 0.25, 0.25]], "relaxed_in": "r²SCAN+rVV10", "starting_structure": "a measured one from the Crystallography Open Database"}, "measured": ["The measured thermal conductivity of the lattice is 56 W/(m K), at 300 K (quoted by Toher et al., arXiv:1407.7789, 2014).", "Defects scatter too, so a real sample's value tends to lie below a perfect crystal's."], "ground_state": {"method": "r²SCAN+rVV10", "program": "dft", "energy_above_hull_meV_per_atom": 0, "magnetic_order": "none"}, "notes_on_the_results": {"notes": ["The conductivity would be 169% higher without four-phonon scattering, and 2% higher in the relaxation-time approximation. The rise without four-phonon scattering is more than those collisions' share suggests, partly since it rests on modes with little other scattering, which are sampled coarsely.", "Our own correction for the longest sound waves, which phono3py's mesh samples poorly, gives 7% of the conductivity.", "A separate calculation of its harmonic spectrum, by frozen waves, found no imaginary mode at its own wavevectors."]}, "run_times": {"this_property": ["Drawing of randomly displaced supercells: 1 s on 4 vCPUs (AMD EPYC).", "r²SCAN+rVV10 single point, 46 runs: from 12 s (24 atoms, 12 k-points) to 39 s (30 atoms, 3×3×3 k-mesh) on 16 vCPUs, summing to 16 min.", "r²SCAN+rVV10 single point, 34 runs: from 19 s (16 atoms, 12 k-points) to 41 s (26 atoms, 9 k-points) on 4 vCPUs (AMD EPYC), summing to 16 min.", "r²SCAN DFPT permittivity and Born charges with their ground state (2 atoms, 6×6×6 k-mesh, 8×8×8 k-mesh for the field's response in a reduced basis): 19 s on 4 vCPUs (Intel Xeon).", "phono3py and FourPhonon, phonon Boltzmann transport with three-phonon scattering and randomly sampled four-phonon processes, after a fit of force constants to given forces (2 atoms, 9,261 three-phonon q-points): 92 s on 16 vCPUs (AMD EPYC).", "Together these used 5.8 vCPU-hours."]}}